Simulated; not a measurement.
{"formula": "La2Rh3CuGa4", "space_group": "P-4m2", "property": "Bader charges", "method": {"name": "r²SCAN, with Bader's analysis of the density", "program": "our DFT code", "known_error": "In our tests on over 100 crystals, our DFT code's and VASP's mean charges of an element differed by 0.01 e in the median, and by about 0.3 e at most, in perchlorates, where our DFT code's match a calculation with all the electrons."}, "notes": ["Sites are numbered by element in the order of the structure's list, and are given only where an element's atoms differ by 0.05 e or more.", "A Bader charge is not an oxidation state: in a salt it's usually smaller, and in an alloy it also counts how the atoms share the space.", "Our own script averages the atoms' charges, and gives any maximum of the density on a bond between two like atoms of a non-metal or metalloid to those atoms.", "Electrons between the atoms, as in an electride, count as an atom's unless the density has a maximum there."], "values": {"mean_charges_e": {"La": 1.59, "Rh": -1.1, "Cu": -0.32, "Ga": 0.11}, "charges_of_unlike_sites_e": {"Rh1": -0.95, "Rh2": -1.17, "Ga1": 0.22, "Ga2": 0.22, "Ga3": 0.0}, "mean_basin_volumes_Å3": {"La": 21.5, "Rh": 22.0, "Cu": 15.7, "Ga": 15.7}}, "structure": {"cell": {"a": 4.305, "c": 10.126}, "sites": [["La", "2g", 0, 0.5, 0.2455], ["Rh", "1a", 0, 0, 0], ["Rh", "2g", 0, 0.5, 0.6294], ["Cu", "1b", 0.5, 0.5, 0], ["Ga", "1c", 0.5, 0.5, 0.5], ["Ga", "1d", 0, 0, 0.5], ["Ga", "2g", 0, 0.5, 0.8778]], "relaxed_in": "r²SCAN", "starting_structure": "a calculated one from the Alexandria database"}, "ground_state": {"method": "r²SCAN", "program": "our DFT code", "energy_above_hull_meV_per_atom": 53, "magnetic_order": "none"}, "run_times": {"this_property": ["Our DFT code, r²SCAN single point with Bader charges (10 atoms, 486 k-points): 57 s on 4 vCPUs (AMD EPYC)."]}}